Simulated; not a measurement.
{"formula": "Ag3Cu3P2S8", "space_group": "P1", "property": "Seebeck coefficient against doping and temperature", "of": {"carriers": "holes"}, "method": {"name": "Boltzmann equation at a constant relaxation time, on HSE06's bands with spin–orbit coupling, as our own script fitted them to its levels and r²SCAN's", "program": "The DFT code and BoltzTraP2 26.3.1"}, "notes": ["BoltzTraP2 interpolated the bands from 314 k-points that symmetry leaves distinct, and misses further points near the edges by about 2 meV.", "Each mass is that of one parabolic band with as many holes and the same conductivity or Seebeck coefficient.", "The values without an axis are for grains of all orientations side by side. In so low a symmetry the axes are the conductivity's principal ones, which are found anew at each doping and temperature.", "While one sign of carrier conducts, the coefficient depends on how the relaxation time changes with energy, and not on its length. The second set of values has scattering in proportion to the density of states, which in doped crystals missed measurements by more, nearly always falling short, and sometimes had the wrong sign.", "Doping only moves the Fermi level in the static crystal's bands, which is crude at 10²¹ per cm³. Phonon drag and polarons are left out, and whether the crystal can be so doped or so heated isn't calculated.", "The remaining notes are on the crystal's structure and ground state.", "r²SCAN puts Cu's and Ag's filled d levels too high, so such a compound's gap is typically 0.6 to 1.1 eV too narrow, and can close."], "caution": "Some of these results are doubtful; see the notes after them.", "values": {"net_doping_per_cm3": [1e+18, 1e+19, 1e+20, 1e+21], "seebeck_coefficient_microvolt_per_K": {"300 K": [468, 274, 111, 57], "600 K": [589, 393, 214, 109], "900 K": [683, 485, 297, 151]}, "seebeck_coefficient_with_scattering_by_density_of_states_microvolt_per_K": {"300 K": [410, 218, 58, -19], "600 K": [501, 304, 118, -13], "900 K": [571, 373, 181, 22]}, "seebeck_coefficient_by_axis_microvolt_per_K": {"best conducting": {"300 K": [468, 274, 113, 59], "600 K": [592, 395, 218, 106], "900 K": [683, 485, 296, 145]}, "second": {"300 K": [464, 270, 104, 63], "600 K": [572, 375, 194, 119], "900 K": [663, 466, 278, 160]}, "third": {"300 K": [474, 280, 120, 45], "600 K": [612, 416, 239, 104], "900 K": [710, 513, 323, 151]}}, "conductivity_over_relaxation_time_1e18_per_ohm_m_s": {"300 K": [0.034, 0.34, 3.1, 17], "600 K": [0.027, 0.27, 2.5, 16], "900 K": [0.019, 0.19, 1.8, 13]}, "conductivity_over_relaxation_time_by_axis_1e18_per_ohm_m_s": {"best conducting": {"300 K": [0.045, 0.44, 4.0, 25], "600 K": [0.036, 0.36, 3.3, 22], "900 K": [0.026, 0.26, 2.4, 18]}, "second": {"300 K": [0.039, 0.38, 3.4, 15], "600 K": [0.029, 0.28, 2.5, 14], "900 K": [0.019, 0.18, 1.7, 12]}, "third": {"300 K": [0.019, 0.19, 1.8, 12], "600 K": [0.017, 0.17, 1.6, 11], "900 K": [0.014, 0.14, 1.3, 10]}}, "fermi_level_below_the_valence_band_top_eV": {"300 K": [-0.08, -0.01, 0.08, 0.25], "600 K": [-0.22, -0.1, 0.04, 0.22], "900 K": [-0.41, -0.23, -0.04, 0.18]}, "conductivity_mass_in_electron_masses": {"300 K": [0.82, 0.83, 0.91, 1.6], "600 K": [1.0, 1.1, 1.1, 1.8], "900 K": [1.5, 1.5, 1.6, 2.1]}, "seebeck_mass_in_electron_masses": {"300 K": [0.82, 0.82, 0.88, 1.9], "600 K": [1.0, 1.1, 1.2, 2.0], "900 K": [1.4, 1.5, 1.5, 2.1]}, "highest_power_factor_over_relaxation_time_1e10_W_per_m_K2_s": {"300 K": 5.6, "600 K": 18, "900 K": 30}, "doping_at_that_power_factor_per_cm3": {"300 K": 1e+21, "600 K": 1e+21, "900 K": 1e+21}, "seebeck_coefficient_at_that_power_factor_microvolt_per_K": {"300 K": 57, "600 K": 109, "900 K": 151}, "with_a_coefficient_of_at_least_100_microvolt_per_K": {"highest_power_factor_over_relaxation_time_1e10_W_per_m_K2_s": {"300 K": 3.8}, "doping_at_that_power_factor_per_cm3": {"300 K": 7e+19}, "seebeck_coefficient_at_that_power_factor_microvolt_per_K": {"300 K": 128}}, "gap_of_these_bands_eV": 2.34}, "structure": {"cell": {"a": 6.261, "b": 6.365, "c": 7.705, "alpha": 89.59, "beta": 89.63, "gamma": 89.48}, "sites": [["Ag", "1a", 0, 0, 0], ["Ag", "1a", 0.0079, 0.474, 0.7398], ["Ag", "1a", 0.4834, 0.2983, 0.4914], ["Cu", "1a", 0.0023, 0.4863, 0.2464], ["Cu", "1a", 0.4877, 0.8577, 0.7512], ["Cu", "1a", 0.494, 0.8416, 0.2468], ["P", "1a", 0.4944, 0.3482, 0.0019], ["P", "1a", 0.9805, 0.974, 0.4919], ["S", "1a", 0.313, 0.9351, 0.4967], ["S", "1a", 0.3624, 0.5026, 0.2161], ["S", "1a", 0.4001, 0.0326, 1.0012], ["S", "1a", 0.4005, 0.5022, 0.7772], ["S", "1a", 0.821, 0.363, 0.0141], ["S", "1a", 0.8521, 0.8471, 0.7159], ["S", "1a", 0.859, 0.8161, 0.278], ["S", "1a", 0.8894, 0.2846, 0.4752]], "relaxed_in": "r²SCAN", "starting_structure": "a calculated one from the Materials Project"}, "ground_state": {"method": "r²SCAN", "program": "dft", "energy_above_hull_meV_per_atom": 6, "magnetic_order": "none"}, "notes_on_the_results": {"notes": ["The bands are r²SCAN's, corrected by a fit to HSE06's own levels at 37 k-points. Near the edges the fit misses a point that is left out of it by about 7 meV, on average.", "The bands have a gap of 2.34 eV, against a gap of 1.46 eV in r²SCAN with spin–orbit coupling.", "Within 0.3 eV of their top, the valence bands have maxima at the zone-boundary point k = (0, 0.5, 0) (one valley), at Γ (one valley, 0.16 eV lower), at Γ (one valley, 0.19 eV lower) and at Γ (one valley, 0.26 eV lower). Here k is in the reciprocal axes of the conventional cell. Valleys with a barrier of under 15 meV between them count as one.", "The highest power factor is sought among the dopings of 10¹⁷ to 10²¹ per cm³ that give the coefficient the carriers' own sign, and leave the Fermi level within 0.5 eV of the gap. At 300, 600 and 900 K it is still rising at one of those limits. At 300 K its coefficient is under 100 μV/K in size, so the carriers' own conduction of heat would leave a poor thermoelectric."], "on_the_method": {"known_error": "In our only tests with gaps over 1 eV in r²SCAN, on three oxides and TiCoSb, whose gaps reach 2.2 eV, it fell short of all 14 measured coefficients, typically by a third."}}, "run_times": {"this_property": ["r²SCAN+SOC single point with band energies, 8 runs (16 atoms, 36 k-points): from 23 s (bands at 12 k-points) to 72 s (bands at 62 k-points) on 16 vCPUs, summing to 6.3 min.", "Gaussian-process model of a hybrid's correction to the bands, 3 runs: 4 s each on 4 vCPUs (AMD EPYC), summing to 12 s.", "HSE06+SOC single point with band energies, 3 runs (16 atoms, 12 k-points, light settings): from 1.7 min (bands at 9 k-points) to 3.4 min (bands at 12 k-points) on 32 vCPUs, summing to 7.8 min.", "BoltzTraP2, band interpolation and Boltzmann transport (16 atoms, 22 bands, 314 irreducible k-points): 6 s on 4 vCPUs (AMD EPYC).", "BoltzTraP2, band interpolation and search for valleys (16 atoms, 22 bands, 314 irreducible k-points): 5 s on 4 vCPUs (AMD EPYC).", "Together these used 5.9 vCPU-hours."]}}